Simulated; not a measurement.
{"formula": "PdZr3S6", "space_group": "R-3", "property": "electric field gradients and quadrupole couplings", "method": {"name": "r²SCAN", "program": "dft", "known_error": "In our tests on 74 crystals, 83 quadrupole couplings of various elements lay typically 10% from the measured ones, and within 25% four times in five, though small ones can be far off."}, "notes": ["The gradients are for atoms at rest. Vzz is the tensor's principal value of largest size. A coupling is the size of eQVzz/h, for the isotope's tabulated quadrupole moment Q (Stone, IAEA, INDC(NDS)-0833, 2021). A site's number counts its element's sites in the structure's order."], "caution": "The crystal's structure or ground state is in some doubt; see the notes after the results.", "structure": {"cell": {"a": 6.342, "c": 18.006}, "sites": [["Pd", "3a", 0, 0, 0], ["Zr", "3b", 0, 0, 0.5], ["Zr", "6c", 0, 0, 0.1724], ["S", "18f", 0.0022, 0.3387, 0.7515]], "relaxed_in": "r²SCAN", "starting_structure": "a calculated one from the Alexandria database"}, "values": {"sites": {"Pd": {"Vzz_1e21_V_per_m2": null}, "Zr1": {"Vzz_1e21_V_per_m2": -0.74, "asymmetry": 0.0, "isotope": "91Zr", "quadrupole_coupling_size_MHz": 3.14, "highest_NQR_line_MHz": 0.943}, "Zr2": {"Vzz_1e21_V_per_m2": -1.23, "asymmetry": 0.0, "isotope": "91Zr", "quadrupole_coupling_size_MHz": 5.23, "highest_NQR_line_MHz": 1.57}, "S": {"Vzz_1e21_V_per_m2": 3.98, "asymmetry": 0.37, "Vzz_axis": "towards a neighbouring Pd", "isotope": "33S", "quadrupole_coupling_size_MHz": 6.67, "highest_NQR_line_MHz": 3.41}}}, "ground_state": {"method": "r²SCAN", "program": "dft", "energy_above_hull_meV_per_atom": 28, "magnetic_order": "none"}, "notes_on_the_results": {"notes": ["In 10²¹ V/m², Vzz comes out as +3.75 (asymmetry 0.00) at Pd. That isn't given as a value, since it's what is left of large parts that cancel, on which our codes have disagreed.", "By Löwdin's projections, S's p orbital along the axis of Vzz holds 1.50 electrons, and the two across it 1.57 each on average. These counts move charge from anions to cations, so they compare only between sites with like neighbours, and to about 0.03 electron. In our tests an imbalance of under 0.2 electron followed the gradient poorly.", "The remaining notes are on the crystal's structure and ground state.", "The ground state's bands, in r²SCAN, touch or overlap only slightly, and that functional can close a real gap."]}, "run_times": {"this_property": ["r²SCAN single point with electric field gradients (10 atoms, 200 k-points): 12 s on 4 vCPUs (AMD EPYC).", "r²SCAN single point (10 atoms, 200 k-points): 12 s on 4 vCPUs (AMD EPYC).", "Together these used 96 vCPU-seconds."]}}